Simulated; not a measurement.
{"formula": "Pt3Si", "space_group": "C2/m", "property": "surface energy and work function", "of": {"face": "(0 0 1)", "terminations": ["2 Pt, with Pt at 0.56 Å beneath it as cut", "Pt, with Si at 1.10 Å beneath it as cut"]}, "method": {"name": "r²SCAN on a slab", "program": "dft", "known_error": "In our r²SCAN tests, work functions were 0.2 eV too low on average and up to 0.7 (37 faces of 16 crystals), and five elements' mean surface energies within 21% of measurement; compounds' are untested."}, "notes": ["The surface stress is rough: in our test on one face of a metal, it went from 0.8 to 1.9 N/m with the mesh and the thickness.", "The slab's two sides differ, so its energy and stress are their means, and any pair of numbers is in the order of the terminations.", "The slab is bare and stoichiometric. A learned potential (PET-OMat) chose its cut and starting positions, from which r²SCAN relaxed it, with its middle held. A reconstruction may have been missed, and no other thickness was tried.", "The values leave out spin–orbit coupling."], "structure": {"cell": {"a": 7.685, "b": 7.859, "c": 5.39, "beta": 132.98}, "sites": [["Pt", "4g", 0, 0.1827, 0], ["Pt", "4h", 0, 0.2741, 0.5], ["Pt", "4i", 0.2848, 0, 0.6418], ["Si", "4i", 0.2879, 0, 0.0794]], "relaxed_in": "r²SCAN", "starting_structure": "a calculated one from the Materials Project", "slab": {"atoms": 24, "thickness_A": 11.8, "surface_cell": {"a": 5.5, "b": 5.5, "gamma": 91.3}}}, "values": {"mean_surface_energy_J_per_m2": 1.9, "work_function_eV": [5.14, 4.93], "mean_tensile_surface_stress_averaged_over_directions_N_per_m": 2.5, "outer_atoms_move_out_from_slab_middle_A": [{"Pt": -0.26}, {"Pt": -0.12}]}, "ground_state": {"method": "r²SCAN", "program": "dft", "energy_above_hull_meV_per_atom": 72, "magnetic_order": "none"}, "notes_on_the_results": {"notes": ["The cut breaks 39.7 Pt–Pt (2.78 to 2.92 Å) and 6.6 Pt–Si (2.43 Å) bonds per nm², besides 13.2 Pt–Si (3.05 to 3.14 Å) contacts, for the two new faces together.", "Another cut of this face gives 1.82 J/m²."]}, "run_times": {"this_property": ["The learned potential PET-OMat, first guess at the structure, which DFT may not use (8 atoms): 9 s on 4 vCPUs (Intel Xeon).", "The learned potential PET-OMat, screening and relaxations of candidate slabs, 3 runs (at most 112 atoms): from 50 s (1 face) to 4.1 min (13 faces) on 16 vCPUs (AMD EPYC), summing to 6.0 min.", "r²SCAN relaxation in a fixed cell, 5 runs (24 atoms, 49 k-points, cell with vacuum): from 21 s (5 steps) to 63 s (6 steps) on 16 vCPUs (AMD EPYC), summing to 3.2 min.", "r²SCAN single point, 8 runs: from 13 s (8 atoms, 1,700 k-points) to 50 s (24 atoms, 100 k-points, cell with vacuum) on 16 vCPUs (AMD EPYC), summing to 3.9 min.", "Together these used 3.5 vCPU-hours.", "These runs were for 5 cuts of its faces together."]}}